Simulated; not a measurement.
{"formula": "Ag2NpSe3", "space_group": "P31m", "property": "effective masses", "method": {"name": "r²SCAN+rVV10 without spin–orbit coupling or phonons, as the bare bands' conductivity masses, averaged over each edge's carriers at 300 K", "program": "The DFT code and BoltzTraP2 26.3.1"}, "notes": ["A carrier's mass is the harmonic mean over directions.", "The distance to the next band is the least at one k-point, among the states within 0.1 eV of the edge.", "The masses are averaged over magnetic domains.", "The moments are held in their order, which a real crystal may have lost at 300 K. Another order, even of nearly the same energy, can halve or double a heavy mass.", "Values are capped at 50 mₑ. A heavier mass is only rough, and the interpolation's noise can make it far too light.", "In reality an actinide's 5f bands are much changed by spin–orbit coupling and by correlation, which are left out, so the figures for any edge that is made of them are only a rough guide.", "The remaining notes are on the crystal's structure and ground state.", "A partly filled 5f shell has several states in r²SCAN, and a calculation can end in one that is up to 0.1 eV per atom above the lowest, with another gap and another ranking of the magnetic orders.", "The ground state's moments on neptunium are the spins alone, without the orbital moments that spin–orbit coupling brings. The real moments on neptunium, and their order, may be quite different, or they may vanish.", "r²SCAN puts the filled 5f levels of neptunium too high and the empty ones too low, so the real gap may be much wider than r²SCAN's.", "r²SCAN+rVV10 can choose the wrong magnetic order, or give one to a crystal that really has none."], "caution": "Some of these results are doubtful; see the notes after them.", "structure": {"cell": {"a": 7.222, "c": 6.837}, "sites": [["Ag", "1a", 0, 0, 0], ["Ag", "3c", 0.344, 0, 0.4371], ["Np", "2b", "1/3", "2/3", 0.8279], ["Se", "3c", 0.3581, 0, 0.0599], ["Se", "3c", 0.6686, 0, 0.6032]], "relaxed_in": "r²SCAN+rVV10", "starting_structure": "a calculated one from the Alexandria database"}, "values": {"electron_mass_mₑ": 39, "electron_masses_by_direction_mₑ": {"in the ab plane": 31, "along c": "over 50"}, "electron_density_of_states_mass_mₑ": 14, "effective_density_of_conduction_states_at_300_K_per_cm3": 1.3e+21, "distance_to_the_next_conduction_band_of_its_spin_eV": 0.03, "hole_mass_mₑ": 4.1, "hole_masses_by_direction_mₑ": {"in the ab plane": 9.3, "along c": 1.9}, "hole_density_of_states_mass_mₑ": 7.3, "effective_density_of_valence_states_at_300_K_per_cm3": 4.9e+20, "distance_to_the_next_valence_band_of_its_spin_eV": 0.0}, "ground_state": {"method": "r²SCAN+rVV10", "program": "dft", "energy_above_hull_meV_per_atom": 56, "magnetic_order": "antiferromagnetic"}, "notes_on_the_results": {"notes": ["Electrons: 30.7 mₑ in the ab plane and 82 along c, with a harmonic mean of 38.7. Their density-of-states mass, with all bands and valleys, is 13.9 mₑ. At the edge's own wavevector, the next band of its spin lies 0.09 eV higher. Among the states within 0.1 eV of the edge, that vertical distance falls to about 0.03 eV.", "The gap of these bands, 0.83 eV, is well under HSE06's, 1.69, so their edges may be other states than the real ones, or have other shapes.", "The magnetic cell is twice as large as the crystal's primitive cell. That folds the bands, so the next band can be the same one, brought from another wavevector.", "The remaining notes are on the crystal's structure and ground state.", "In its magnetic order, a distortion shifts atoms by up to 0.01 Å, which is averaged out in the structure that is given."], "on_the_method": {"known_error": "We have no test on magnets or on bands as narrow as its electrons' and holes', whose masses depend strongly on the functional, and whose real carriers often hop as small polarons."}}, "run_times": {"this_property": ["r²SCAN+rVV10 single point with band energies, 10 runs (24 atoms, 75 k-points, spin-polarised): from 13 min (bands at 225 k-points) to 53 min (bands at 160 k-points) on 16 vCPUs, summing to 5.6 h.", "BoltzTraP2, band interpolation and Boltzmann transport (24 atoms, 26 bands, 546 irreducible k-points): 21 s on 4 vCPUs (AMD EPYC).", "Together these used 90 vCPU-hours."]}}